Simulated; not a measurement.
{"formula": "Cu2GaAlS4", "space_group": "I-42m", "property": "Seebeck coefficient against doping and temperature", "of": {"carriers": "holes"}, "method": {"name": "Boltzmann equation at a constant relaxation time, on r²SCAN's bands with spin–orbit coupling", "program": "The DFT code and BoltzTraP2 26.3.1", "known_error": "In our only tests with gaps over 1 eV in r²SCAN, on three oxides and TiCoSb, whose gaps reach 2.2 eV, it fell short of all 14 measured coefficients, typically by a third."}, "notes": ["BoltzTraP2 interpolated the bands from 131 k-points that symmetry leaves distinct, and misses further points near the edges by about 1 meV.", "Each mass is that of one parabolic band with as many holes and the same conductivity or Seebeck coefficient.", "The values without an axis are for grains of all orientations side by side.", "While one sign of carrier conducts, the coefficient depends on how the relaxation time changes with energy, and not on its length. The second set of values has scattering in proportion to the density of states, which in doped crystals missed measurements by more, nearly always falling short, and sometimes had the wrong sign.", "Doping only moves the Fermi level in the static crystal's bands, which is crude at 10²¹ per cm³. Phonon drag and polarons are left out, and whether the crystal can be so doped or so heated isn't calculated.", "The remaining notes are on the crystal's structure and ground state.", "r²SCAN puts Cu's and Ag's filled d levels too high, so such a compound's gap is typically 0.6 to 1.1 eV too narrow, and can close."], "caution": "Some of these results are doubtful; see the notes after them.", "structure": {"cell": {"a": 5.249, "c": 10.704}, "sites": [["Cu", "4d", 0, 0.5, 0.25], ["Ga", "2a", 0, 0, 0], ["Al", "2b", 0, 0, 0.5], ["S", "8i", 0.2478, 0.2478, 0.3749]], "relaxed_in": "r²SCAN", "starting_structure": "a calculated one from the Alexandria database"}, "values": {"net_doping_per_cm3": [1e+18, 1e+19, 1e+20, 1e+21], "seebeck_coefficient_microvolt_per_K": {"300 K": [565, 369, 189, 72], "600 K": [684, 487, 295, 141], "900 K": [754, 561, 365, 190]}, "seebeck_coefficient_with_scattering_by_density_of_states_microvolt_per_K": {"300 K": [463, 272, 118, 16], "600 K": [587, 390, 202, 52], "900 K": [566, 459, 266, 96]}, "seebeck_coefficient_by_axis_microvolt_per_K": {"a": {"300 K": [569, 373, 193, 75], "600 K": [691, 494, 302, 148], "900 K": [762, 569, 374, 198]}, "c": {"300 K": [557, 361, 180, 64], "600 K": [668, 470, 278, 122], "900 K": [731, 538, 342, 165]}}, "conductivity_over_relaxation_time_1e18_per_ohm_m_s": {"300 K": [0.026, 0.26, 2.5, 20], "600 K": [0.022, 0.22, 2.2, 18], "900 K": [0.018, 0.18, 1.8, 16]}, "conductivity_over_relaxation_time_by_axis_1e18_per_ohm_m_s": {"a": {"300 K": [0.026, 0.26, 2.6, 22], "600 K": [0.023, 0.23, 2.3, 20], "900 K": [0.02, 0.2, 2.0, 18]}, "c": {"300 K": [0.026, 0.25, 2.4, 17], "600 K": [0.02, 0.2, 1.9, 15], "900 K": [0.015, 0.15, 1.5, 12]}}, "undoped_seebeck_coefficient_microvolt_per_K": {"900 K": -479}, "undoped_seebeck_coefficient_with_scattering_by_density_of_states_microvolt_per_K": {"900 K": -710}, "undoped_seebeck_coefficient_by_axis_microvolt_per_K": {"a": {"900 K": -491}, "c": {"900 K": -445}}, "undoped_conductivity_over_relaxation_time_1e18_per_ohm_m_s": {"900 K": 0.0024}, "undoped_conductivity_over_relaxation_time_by_axis_1e18_per_ohm_m_s": {"a": {"900 K": 0.0027}, "c": {"900 K": 0.0018}}, "undoped_carriers_of_each_sign_per_cm3": {"900 K": 2.3e+16}, "fermi_level_below_the_valence_band_top_eV": {"300 K": [-0.09, -0.03, 0.04, 0.18], "600 K": [-0.26, -0.14, -0.02, 0.15], "900 K": [-0.47, -0.29, -0.11, 0.1]}, "conductivity_mass_in_electron_masses": {"300 K": [1.1, 1.1, 1.1, 1.4], "600 K": [1.3, 1.3, 1.3, 1.5], "900 K": [1.5, 1.5, 1.6, 1.8]}, "seebeck_mass_in_electron_masses": {"300 K": [1.7, 1.8, 1.9, 2.5], "600 K": [2.2, 2.2, 2.3, 2.8], "900 K": [2.6, 2.6, 2.6, 2.9]}, "highest_power_factor_over_relaxation_time_1e10_W_per_m_K2_s": {"300 K": 10, "600 K": 37, "900 K": 58}, "doping_at_that_power_factor_per_cm3": {"300 K": 1e+21, "600 K": 1e+21, "900 K": 1e+21}, "seebeck_coefficient_at_that_power_factor_microvolt_per_K": {"300 K": 72, "600 K": 141, "900 K": 190}, "with_a_coefficient_of_at_least_100_microvolt_per_K": {"highest_power_factor_over_relaxation_time_1e10_W_per_m_K2_s": {"300 K": 10}, "doping_at_that_power_factor_per_cm3": {"300 K": 3e+20}, "seebeck_coefficient_at_that_power_factor_microvolt_per_K": {"300 K": 125}}, "gap_of_these_bands_eV": 1.29}, "ground_state": {"method": "r²SCAN", "program": "dft", "energy_above_hull_meV_per_atom": 13, "magnetic_order": "none"}, "notes_on_the_results": {"notes": ["The bands have a gap of 1.29 eV, against a gap of 1.31 eV without spin–orbit coupling.", "Within 0.3 eV of their top, the valence bands have maxima at Γ (one valley), at Γ (one valley, 0.04 eV lower) and at the zone-boundary point k = (0.5, 0.5, 0) (2 valleys, 0.28 eV lower). Here k is in the reciprocal axes of the conventional cell. Valleys with a barrier of under 15 meV between them count as one.", "At 900 K and light doping, the undoped crystal's own electrons and holes shrink the second set's values, which then hang on the gap.", "The undoped values hang on the gap, and the coefficient above all on the assumption that electrons and holes have the same relaxation time. At 900 K they hold only for a perfect crystal, since a real one's defects can outnumber so few carriers. At 300 and 600 K the gap is too wide for the sums to give them.", "The highest power factor is sought among the dopings of 10¹⁷ to 10²¹ per cm³ that give the coefficient the carriers' own sign, and leave the Fermi level within 0.5 eV of the gap. At 300, 600 and 900 K it is still rising at one of those limits. At 300 K its coefficient is under 100 μV/K in size, so the carriers' own conduction of heat would leave a poor thermoelectric.", "The remaining notes are on the crystal's structure and ground state.", "Another structure of this formula, one from the Materials Project in space group I-4, lies 11 meV per atom below the crystal."]}, "run_times": {"this_property": ["r²SCAN+SOC single point with band energies, 3 runs (8 atoms, 75 k-points): from 9 s (bands at 32 k-points) to 16 s (bands at 97 k-points) on 16 vCPUs (AMD EPYC), summing to 35 s.", "BoltzTraP2, band interpolation and Boltzmann transport (8 atoms, 18 bands, 131 irreducible k-points): 5 s on 4 vCPUs (AMD EPYC).", "BoltzTraP2, band interpolation and search for valleys (8 atoms, 18 bands, 131 irreducible k-points): 2 s on 4 vCPUs (AMD EPYC).", "Together these used 9.8 vCPU-minutes."]}}